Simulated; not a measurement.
{"formula": "Li4MnTiO6", "space_group": "C2", "property": "magnetic ground state among collinear orders", "method": {"name": "r²SCAN+U (U = 1.7 eV on Mn and 1.4 eV on Ti)", "program": "dft", "known_error": "On oxides and halides with a U in our tests, it told rightly whether a magnet has a net moment or is an antiferromagnet in 158 of 184, missed measured ordered moments by 0.3 μB on average, and gave an order to 10 of 11 that really have none. Its competing phases and elements may have used any of our builds. Put on one zero, their energies agreed within 0.13 meV per atom in nine of ten, but about one magnetic run in fifty ended in another state."}, "notes": ["The moments are spins alone, and a site's is that within a sphere whose radius is about 0.4 of its atom's shortest bond.", "In our tests on oxides, the gap in r²SCAN with a U missed measured ones by 0.5 eV on average, and was about as often too wide as too narrow."], "caution": "Some of these results are doubtful; see the notes after them.", "values": {"magnetic_order": "ferromagnetic", "kind_of_order_is_decided_in_this_method": false, "net_moment_μB_per_formula_unit": 3.0, "magnetisation_T": 0.34, "site_moments_μB": {"Mn": 2.61}, "list_of_orders": [{"order": "spins opposed in none of the Mn–Mn pairs at 4.99 Å, all at 5.04 Å and all at 5.80 Å", "energy_meV_per_magnetic_atom": -0.3}, {"order": "parallel spins", "energy_meV_per_magnetic_atom": 0}, {"order": "spins opposed in 1/3 of the Mn–Mn pairs at 4.99 Å, half at 5.04 Å and all at 5.80 Å", "energy_meV_per_magnetic_atom": 0.9}, {"order": "spins opposed in 2/3 of the Mn–Mn pairs at 4.99 Å, none at 5.04 Å and all at 5.80 Å", "energy_meV_per_magnetic_atom": 2.2}]}, "structure": {"cell": {"a": 4.992, "b": 8.638, "c": 5.04, "beta": 109.43}, "sites": [["Li", "2a", 0, 0, 0], ["Li", "2a", 0, 0.321, 0], ["Li", "2a", 0, 0.6464, 0], ["Li", "2b", 0, 0.1584, 0.5], ["Mn", "2b", 0, 0.4907, 0.5], ["Ti", "2b", 0, 0.825, 0.5], ["O", "4c", 0.2193, 0.6544, 0.7297], ["O", "4c", 0.2405, 0.4815, 0.2749], ["O", "4c", 0.2483, 0.3387, 0.7261]], "relaxed_in": "r²SCAN+U (U = 1.7 eV on Mn and 1.4 eV on Ti)", "starting_structure": "a calculated one from the Open Quantum Materials Database"}, "ground_state": {"method": "r²SCAN+U", "program": "dft", "energy_above_hull_meV_per_atom": 6}, "notes_on_the_results": {"notes": ["By their coarse meshes of k-points, the list's energies can be several meV off.", "The magnetic order is undecided, since the lowest states are too close to rank with confidence. One of them has opposed spins and no net moment, and the values are for another.", "No state is clearly lower than this one, of those found from eight collinear starts. The list's distances and energies, per Mn, are from rougher runs with fewer k-points, on the structure relaxed from parallel spins. With the full k-points, and relaxed only where that promised a gain, the best other state lies 0.3 meV per Mn lower. That is so slight that parallel spins are shown by convention. The gap depends on the order: in r²SCAN+U and on the same k-points, another state, with opposed spins and no net moment, has a gap that is 0.23 eV wider. The list leaves out further states, from +2.5 up."]}}